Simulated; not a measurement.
{"formula": "La6CoIrIn2", "space_group": "I4/mmm", "property": "magnetic ground state among collinear orders", "method": {"name": "r²SCAN", "program": "dft", "known_error": "On metals of V to Ni other than oxides and halides in our tests, it told rightly whether a magnet has a net moment or is an antiferromagnet in 82 of 96, made strong magnets' net moments 14% too large on average, and gave moments to 13 of 22 that have no magnetic order. Its competing phases and elements may have used any of our builds. Put on one zero, their energies agreed within 0.13 meV per atom in nine of ten, but about one magnetic run in fifty ended in another state."}, "notes": ["The values leave out spin–orbit coupling.", "r²SCAN puts the magnetic metals Cr, Fe and Co too low in energy beside many of their compounds, so one that has been made can seem unstable, most of all where that element is among its competing phases."], "values": {"magnetic_order": "none", "kind_of_order_is_decided_in_this_method": true, "net_moment_μB_per_formula_unit": 0.0}, "structure": {"cell": {"a": 7.552, "c": 11.318}, "sites": [["La", "4e", 0, 0, 0.2551], ["La", "8h", 0.2381, 0.2381, 0], ["Co", "2a", 0, 0, 0], ["Ir", "2b", 0, 0, 0.5], ["In", "4d", 0, 0.5, 0.25]], "relaxed_in": "r²SCAN", "starting_structure": "a calculated one from the Alexandria database"}, "ground_state": {"method": "r²SCAN", "program": "dft", "energy_above_hull_meV_per_atom": 106}, "notes_on_the_results": {"notes": ["No lower state came from starting with parallel or opposed spins. The first, coarse run had moments, which died in the relaxation."]}}